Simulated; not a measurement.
{"formula": "Ba2CoSi2O7", "space_group": "P-42_1m", "property": "electronic permittivity and Born charges", "method": {"name": "HSE06 perturbation theory, with the ions held, on the structure from r²SCAN+U (U = 2.3 eV on Co), in its magnetic order", "program": "dft", "known_error": "In our tests of HSE06 on 15 magnetic insulators, beside four in which it gave no value or didn't finish, the electronic permittivity was typically 6% from the measured one, and no crystal's mean error was much over 10%, except in two compounds of Eu, whose values were 20 and 51% too high."}, "notes": ["The indices and the reflectance, at normal incidence, hold well below the gap and above the vibrations, and the polarisability is by Clausius and Mossotti's relation. A single permittivity is a mean over directions, and the single index and the reflectance follow from the mean electronic permittivity. The principal indices are listed lowest first, and the birefringence is their spread.", "Tensors have x along a and y in the plane of a and b, and a Born tensor is that of the atom at its site's listed position, with a row for each direction of the field. An element's sites are numbered in the structure's order.", "The structure's stability wasn't tested in HSE06.", "The remaining notes are on the crystal's structure and ground state.", "In our tests on oxides, the gap in r²SCAN with a U missed measured ones by 0.5 eV on average, and was about as often too wide as too narrow.", "r²SCAN+U can choose the wrong magnetic order, or give one to a crystal that really has none."], "structure": {"cell": {"a": 8.239, "c": 5.415}, "sites": [["Ba", "4e", 0.1653, 0.6653, 0.4907], ["Co", "2a", 0, 0, 0], ["Si", "4e", 0.3636, 0.8636, 0.0419], ["O", "2c", 0, 0.5, 0.8632], ["O", "4e", 0.3602, 0.8602, 0.7459], ["O", "8f", 0.078, 0.1962, 0.8222]], "relaxed_in": "r²SCAN+U (U = 2.3 eV on Co)", "starting_structure": "a measured one from the Crystallography Open Database"}, "values": {"electronic_permittivity": 2.88, "refractive_index": 1.7, "principal_refractive_indices": [1.692, 1.701, 1.701], "birefringence": 0.009, "reflectance_below_the_gap": 0.067, "electronic_polarisability_Å3_per_formula_unit": 16.9, "electronic_permittivity_tensor": [[2.89, 0, 0], [0, 2.89, 0], [0, 0, 2.86]], "born_charges_e": [{"site": "Ba", "mean": 2.65, "tensor": [[2.55, 0.3, -0.07], [0.3, 2.55, -0.07], [-0.08, -0.08, 2.84]]}, {"site": "Co", "mean": 2.14, "tensor": [[2.51, 0.02, 0], [-0.02, 2.51, 0], [0, 0, 1.4]]}, {"site": "Si", "mean": 3.04, "tensor": [[3.03, 0, -0.05], [0, 3.03, -0.05], [0, 0, 3.05]]}, {"site": "O1", "mean": -2.04, "tensor": [[-2.22, 0.83, 0], [0.83, -2.22, 0], [0, 0, -1.66]]}, {"site": "O2", "mean": -1.9, "tensor": [[-1.66, -0.14, -0.06], [-0.14, -1.66, -0.06], [-0.02, -0.02, -2.39]]}, {"site": "O3", "mean": -1.92, "tensor": [[-1.73, -0.29, 0.09], [-0.33, -2.34, -0.08], [0.08, 0.01, -1.68]]}]}, "ground_state": {"method": "r²SCAN+U", "program": "dft", "energy_above_hull_meV_per_atom": 0, "magnetic_order": "antiferromagnetic"}, "run_times": {"this_property": ["HSE06 single point (24 atoms, 8 k-points, spin-polarised): 2.0 min on 16 vCPUs (AMD EPYC).", "HSE06 DFPT permittivity and Born charges with their ground state (24 atoms, 8 k-points, spin-polarised): 8.3 min on 32 vCPUs (AMD EPYC).", "Together these used 5.0 vCPU-hours."]}}